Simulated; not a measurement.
{"formula": "Ba4Ir2O9", "space_group": "P-3m1", "property": "magnetocrystalline anisotropy and orbital moments", "method": {"name": "r²SCAN with spin–orbit coupling, by second variation with a local stand-in for r²SCAN's exchange–correlation kernel in the spins' response", "program": "dft", "known_error": "On 20 ferromagnetic metals in our tests, given their measured structures and orders, it had the measured easy direction for 15 and the anisotropy constant within a factor of two for 10, but another order can reverse its sign."}, "notes": ["These values belong to the calculated collinear order, which may well not be the real one, and another order would have others.", "The finest k-mesh has 1,920 points, with 135 empty bands and a smearing of 0.1 eV.", "An element's sites are numbered as they come in the structure.", "The remaining notes are on the crystal's structure and ground state.", "Without a U, r²SCAN can turn an insulating oxide or halide with moments into a metal.", "The magnetic orders were compared without spin–orbit coupling, which is strong on Ir, and can change which is lowest.", "r²SCAN can give a metal moments that are too large, or that the real one lacks, and can choose the wrong order."], "caution": "The crystal's structure or ground state is in some doubt; see the notes after the results.", "structure": {"cell": {"a": 5.855, "c": 8.04}, "sites": [["Ba", "1a", 0, 0, 0], ["Ba", "1b", 0, 0, 0.5], ["Ba", "2d", "1/3", "2/3", 0.2744], ["Ir", "2d", "1/3", "2/3", 0.8539], ["O", "3e", 0.5, 0, 0], ["O", "6i", 0.1791, 0.8209, 0.7198]], "relaxed_in": "r²SCAN", "starting_structure": "a calculated one, made by putting other elements into a structure from the Materials Project or the Crystallography Open Database and relaxing it with the learned potential PET-OMat"}, "values": {"anisotropy_constant_MJ_per_m3": null}, "ground_state": {"method": "r²SCAN", "program": "dft", "energy_above_hull_meV_per_atom": 24, "magnetic_order": "ferromagnetic", "kind_of_order_is_decided_in_this_method": false}, "notes_on_the_results": {"notes": ["None of the figures below is given as a value, since it is an oxide or a halide that comes out as a metal, which is often false and then spoils the anisotropy.", "Spin–orbit coupling is added to the collinear state by second variation. In r²SCAN the spin moments within atomic spheres are Ir 0.80, O1 0.19, O2 0.14 μB. The net spin moment gives μ₀M = 0.20 T.", "The spins come out lying in the plane at right angles to c. Along c they cost 1.36 meV per magnetic atom more, so K = −1.82 MJ/m³, to within about 0.34 from the k-points and their smearing.", "Orbital moments within atomic spheres, in second variation, with the spins along c and then along a, and positive where parallel to the atom's spin: Ir 0.061 and 0.085; O1 0.012 and 0.012; O2 0.016 and 0.014 μB.", "The remaining notes are on the crystal's structure and ground state.", "The magnetic order is undecided, since the lowest states are too close to rank with confidence.", "The Ir ions lie on a symmetry axis and, by a rough count from the net moment, may have their d level partly filled, and no run started from a Jahn–Teller distortion that alternates from ion to ion. So r²SCAN could have missed a gap that needs such a distortion, or an order of the orbitals or charges.", "Spin–orbit coupling takes the ground state's density of states at the Fermi level from 0.17 to 0.21 per eV per atom.", "By the formula's charges, its Ir has four 5d electrons, and in an octahedron spin–orbit coupling usually leaves such an ion with no moment (J = 0). So the real crystal may well have no moments on Ir, and no order of them. In our tests K₂OsBr₆ and Ba₂YIrO₆ kept their moments even with the coupling, though both are really non-magnetic (Warzanowski et al., doi:10.1103/PhysRevB.108.125120, 2023; and Hammerath et al., arXiv:1707.06027, 2017)."]}, "run_times": {"this_property": ["r²SCAN single point with force-theorem magnetic anisotropy, 2 runs (15 atoms, 240 k-points, spin-polarised): 32 s and 1.7 min (1,920-point k-mesh for the non-self-consistent bands) on 16 vCPUs (AMD EPYC).", "pymatgen, Ewald sums of magnetic dipoles: 1 s on 4 vCPUs (Intel Xeon).", "Together these used 36 vCPU-minutes."]}}